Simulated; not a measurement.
{"formula": "C4H7N3O", "space_group": "P2_1/c", "property": "electric field gradients and quadrupole couplings", "method": {"name": "r²SCAN+rVV10", "program": "dft", "known_error": "In our tests on 74 crystals, 83 quadrupole couplings of various elements lay typically 10% from the measured ones, and within 25% four times in five, though small ones can be far off."}, "notes": ["The gradients are for atoms at rest. Vzz is the tensor's principal value of largest size. A coupling is the size of eQVzz/h, for the isotope's tabulated quadrupole moment Q (Stone, IAEA, INDC(NDS)-0833, 2021). A site's number counts its element's sites in the structure's order.", "Our tests had no ²H, and no ¹⁴N in a molecule. Where water or a CH₃, NH₃ or NH₄ group turns, a measured coupling is an average, and can be far smaller.", "The remaining notes are on the crystal's structure and ground state.", "In a crystal of molecules, the gap in r²SCAN+rVV10 was typically 35 to 45% narrower than by G₀W₀ in our tests."], "caution": "Some of these results are doubtful; see the notes after them.", "structure": {"cell": {"a": 5.587, "b": 13.857, "c": 6.84, "beta": 107.69}, "sites": [["C", "4e", 0.0133, 0.1524, 0.4249], ["C", "4e", 0.2198, 0.6092, 0.4412], ["C", "4e", 0.3095, 0.5615, 0.1132], ["C", "4e", 0.437, 0.6747, 0.5487], ["H", "4e", 0.0469, 0.6336, 0.4673], ["H", "4e", 0.1552, 0.1961, 0.3905], ["H", "4e", 0.2085, 0.1395, 0.8486], ["H", "4e", 0.2574, 0.5351, 0.496], ["H", "4e", 0.3939, 0.7487, 0.4913], ["H", "4e", 0.4542, 0.6742, 0.7125], ["H", "4e", 0.4754, 0.519, 0.1841], ["O", "4e", 0.3383, 0.1426, 0.9855], ["N", "4e", 0.0037, 0.634, 0.8915], ["N", "4e", 0.1754, 0.6084, 0.2195], ["N", "4e", 0.2097, 0.5753, 0.9153]], "relaxed_in": "r²SCAN+rVV10", "starting_structure": "a measured one from the Crystallography Open Database"}, "values": {"sites": {"C1": {"Vzz_1e21_V_per_m2": -2.24, "asymmetry": 0.09}, "C2": {"Vzz_1e21_V_per_m2": 3.95, "asymmetry": 0.2}, "C3": {"Vzz_1e21_V_per_m2": -2.48, "asymmetry": 0.07}, "C4": {"Vzz_1e21_V_per_m2": 3.24, "asymmetry": 0.37}, "H1": {"Vzz_1e21_V_per_m2": 2.68, "asymmetry": 0.08, "isotope": "2H", "quadrupole_coupling_size_MHz": 0.185, "highest_NQR_line_MHz": 0.142}, "H2": {"Vzz_1e21_V_per_m2": 2.88, "asymmetry": 0.09, "isotope": "2H", "quadrupole_coupling_size_MHz": 0.199, "highest_NQR_line_MHz": 0.154}, "H3": {"Vzz_1e21_V_per_m2": 2.72, "asymmetry": 0.22, "isotope": "2H", "quadrupole_coupling_size_MHz": 0.188, "highest_NQR_line_MHz": 0.151}, "H4": {"Vzz_1e21_V_per_m2": 2.63, "asymmetry": 0.07, "isotope": "2H", "quadrupole_coupling_size_MHz": 0.182, "highest_NQR_line_MHz": 0.14}, "H5": {"Vzz_1e21_V_per_m2": 2.63, "asymmetry": 0.06, "isotope": "2H", "quadrupole_coupling_size_MHz": 0.181, "highest_NQR_line_MHz": 0.139}, "H6": {"Vzz_1e21_V_per_m2": 2.65, "asymmetry": 0.08, "isotope": "2H", "quadrupole_coupling_size_MHz": 0.183, "highest_NQR_line_MHz": 0.141}, "H7": {"Vzz_1e21_V_per_m2": 2.79, "asymmetry": 0.09, "isotope": "2H", "quadrupole_coupling_size_MHz": 0.193, "highest_NQR_line_MHz": 0.149}, "O": {"Vzz_1e21_V_per_m2": 15.9, "asymmetry": 0.93, "isotope": "17O", "quadrupole_coupling_size_MHz": 9.82, "highest_NQR_line_MHz": 2.63}, "N1": {"Vzz_1e21_V_per_m2": -7.71, "asymmetry": 0.69, "Vzz_axis": "at 40° to its shortest bond (to C)", "isotope": "14N", "quadrupole_coupling_size_MHz": 3.81, "highest_NQR_line_MHz": 3.51}, "N2": {"Vzz_1e21_V_per_m2": -4.34, "asymmetry": 0.04, "Vzz_axis": "at 88° to its shortest bond (to C)", "isotope": "14N", "quadrupole_coupling_size_MHz": 2.14, "highest_NQR_line_MHz": 1.63}, "N3": {"Vzz_1e21_V_per_m2": -9.0, "asymmetry": 0.52, "Vzz_axis": "at 39° to its shortest bond (to C)", "isotope": "14N", "quadrupole_coupling_size_MHz": 4.45, "highest_NQR_line_MHz": 3.91}}}, "ground_state": {"method": "r²SCAN+rVV10", "program": "dft", "energy_above_hull_meV_per_atom": 232, "magnetic_order": "none"}, "notes_on_the_results": {"notes": ["By Löwdin's projections, N1's p orbital along the axis of Vzz holds 1.50 electrons, and the two across it 1.15 each on average; N2's p orbital along the axis of Vzz holds 1.44 electrons, and the two across it 1.20 each on average; N3's p orbital along the axis of Vzz holds 1.55 electrons, and the two across it 1.12 each on average. These counts move charge from anions to cations, so they compare only between sites with like neighbours, and to about 0.03 electron. In our tests such counts followed large changes of a gradient, but not always those of about 10%.", "Where the asymmetry is near 1, Vzz's sign and axis say little.", "The remaining notes are on the crystal's structure and ground state.", "Its volume ends 6% smaller than in the measured structure from which it began. The calculation leaves out thermal and zero-point expansion."]}, "run_times": {"this_property": ["r²SCAN+rVV10 single point with electric field gradients (60 atoms, 80 k-points): 18 s on 16 vCPUs (AMD EPYC).", "r²SCAN+rVV10 single point (60 atoms, 80 k-points): 28 s on 16 vCPUs (AMD EPYC).", "Together these used 12 vCPU-minutes."]}}